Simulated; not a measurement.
{"formula": "Na3Ni2SnO6", "space_group": "P-1", "property": "effective masses", "method": {"name": "r²SCAN+U without spin–orbit coupling or phonons, as the bare bands' conductivity masses, averaged over each edge's carriers at 300 K", "program": "The DFT code and BoltzTraP2 26.3.1"}, "notes": ["A carrier's mass is the harmonic mean over directions.", "The distance to the next band is the least at one k-point, among the states within 0.1 eV of the edge.", "A density-of-states mass is that of one band with both spins which would hold as many carriers.", "The moments are held in their order, which a real crystal may have lost at 300 K. Another order, even of nearly the same energy, can halve or double a heavy mass.", "These masses can depend strongly on the U, and with the same U two codes differed by a quarter in one of our tests. Real carriers in such a crystal may hop as small polarons, which are left out.", "Coordinates of k are in the reciprocal axes of the conventional cell.", "The remaining notes are on the crystal's structure and ground state.", "In our tests on oxides of divalent Mn or Ni, the gap in r²SCAN with a U was mostly too narrow, by up to 1.8 eV.", "r²SCAN+U can choose the wrong magnetic order, or give one to a crystal that really has none."], "caution": "Some of these results are doubtful; see the notes after them.", "values": {"electron_mass_mₑ": 3.7, "electron_masses_by_direction_mₑ": {"along [110]": 1.4, "at 28° from [1−11]": 14, "at 12° from [1−1−1]": 37}, "electron_density_of_states_mass_mₑ": 5.4, "effective_density_of_conduction_states_at_300_K_per_cm3": 3.2e+20, "conduction_bottom_at": "near k = (0.29, 0.29, −0.1)", "distance_to_the_next_conduction_band_of_its_spin_eV": 0.02, "distance_to_the_conduction_bottom_of_the_other_spin_eV": 1.89, "hole_mass_mₑ": 4.4, "hole_masses_by_direction_mₑ": {"at 4° from [1−10]": 1.9, "at 4° from [110]": 7.8, "at 2° from the normal to the ab plane": 33}, "hole_density_of_states_mass_mₑ": 4.5, "effective_density_of_valence_states_at_300_K_per_cm3": 2.4e+20, "valence_top_at": "Γ", "distance_to_the_next_valence_band_of_its_spin_eV": 0.0, "distance_to_the_valence_top_of_the_other_spin_eV": 0.69}, "structure": {"cell": {"a": 5.248, "b": 5.25, "c": 10.818, "alpha": 80.02, "beta": 85.78, "gamma": 61.43}, "sites": [["Na", "1a", 0, 0, 0], ["Na", "1g", 0, 0.5, 0.5], ["Na", "2i", 0.3457, 0.3285, 0.9983], ["Na", "2i", 0.3481, 0.8245, 0.5003], ["Ni", "2i", 0.3312, 0.5824, 0.2498], ["Ni", "2i", 0.3324, 0.0824, 0.7498], ["Sn", "2i", 0.0039, 0.2543, 0.2495], ["O", "2i", 0.0033, 0.6144, 0.1412], ["O", "2i", 0.0217, 0.1106, 0.651], ["O", "2i", 0.3264, 0.2169, 0.3574], ["O", "2i", 0.3279, 0.7377, 0.849], ["O", "2i", 0.33, 0.435, 0.6518], ["O", "2i", 0.3501, 0.9529, 0.1521]], "relaxed_in": "r²SCAN+U (U = 2.4 eV on Ni)", "starting_structure": "a calculated one from the Alexandria database"}, "ground_state": {"method": "r²SCAN+U", "program": "dft", "energy_above_hull_meV_per_atom": 11, "magnetic_order": "ferromagnetic", "kind_of_order_is_decided_in_this_method": false}, "notes_on_the_results": {"notes": ["The gap of these bands, 0.61 eV, is well under HSE06's, 2.05, but HSE06 can overstate the gaps of such compounds, so either may be the nearer.", "The remaining notes are on the crystal's structure and ground state.", "The crystal's relaxation began in space group C2/m with 12 atoms in the primitive cell, and didn't keep that symmetry.", "The magnetic order is undecided, since the lowest states are too close to rank with confidence."], "on_the_method": {"known_error": "We have no test on magnets or on bands as narrow as its electrons' and holes', whose masses depend strongly on the functional and the U, and whose real carriers often hop as small polarons."}}, "run_times": {"this_property": ["r²SCAN+U single point with band energies, 6 runs (24 atoms, 168 k-points, spin-polarised): from 64 s (bands at 1 k-point) to 5.3 min (bands at 293 k-points) on 16 vCPUs (Intel Xeon), summing to 14 min.", "BoltzTraP2, band interpolation and Boltzmann transport (24 atoms, 7 bands, 640 irreducible k-points): 16 s on 4 vCPUs (Intel Xeon).", "Together these used 3.7 vCPU-hours."]}}